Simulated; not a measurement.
{"formula": "Ir4SnBi12", "space_group": "Im-3", "property": "relaxed structure and formation energy", "method": {"name": "r²SCAN+rVV10", "program": "dft"}, "notes": ["A learned potential took the relaxation's first steps, and DFT finished it. No distortion of lower symmetry was looked for, except any that an order of spins or orbitals brings, so the crystal may be unstable against one.", "The values with spin–orbit coupling rest on a further run, with no atom moved. All the others leave it out. In our tests on four compounds of Pb, formation energies lay 0.12 eV per atom below measured enthalpies on average without the coupling, and 0.03 below with it.", "The hull is built from a list of measured and predicted phases of these elements, in the same method. Most of those were relaxed by a learned potential and then loosely by DFT, which in a few left the potential's cell as it was.", "In our tests the cohesive energies of 22 transition metals missed by 0.4 eV per atom on average, and a compound carries its elements' errors in proportion.", "Without spin–orbit coupling, which lowers free atoms of Tl, Pb, Bi and Po, the cohesive energy is too high.", "The states at the Fermi level are averaged over about 0.1 eV.", "The formation energy is relative to fcc Ir, grey Sn and rhombohedral Bi.", "Our list of phases has no other structure of this formula, so none was compared."], "structure": {"cell": {"a": 9.731}, "sites": [["Ir", "8c", 0.25, 0.25, 0.25], ["Sn", "2a", 0, 0, 0], ["Bi", "24g", 0, 0.1562, 0.3329]], "relaxed_in": "r²SCAN+rVV10", "before_relaxation": {"source": "a calculated one from the Alexandria database", "space_group": "Im-3", "cell": {"a": 9.86}, "sites": [["Ir", "8c", 0.25, 0.25, 0.25], ["Sn", "2a", 0, 0, 0], ["Bi", "24g", 0, 0.1569, 0.3322]]}}, "values": {"formation_energy_eV_per_atom": -0.013, "energy_above_hull_meV_per_atom": 57, "cohesive_energy_eV_per_atom": 3.8, "band_gap_eV": 0.0, "states_at_fermi_level_per_eV_per_atom": 0.31, "unenhanced_sommerfeld_coefficient_mJ_per_K2_per_mol_of_atoms": 0.73, "density_g_per_cm3": 12.24, "volume_Å3_per_atom": 27.1, "magnetic_order": "none", "formation_energy_with_spin_orbit_eV_per_atom": 0.051, "band_gap_with_spin_orbit_eV": 0.0, "states_at_fermi_level_with_spin_orbit_per_eV_per_atom": 0.31, "dimensions_of_bonding": 3, "is_polar": false, "nearest_neighbours_Å": {"Ir–Bi": 2.72, "Sn–Bi": 3.58}, "neighbours": {"Ir": "6 Bi at 2.72 Å [octahedron, angles 86 to 94°]", "Sn": "12 Bi at 3.58 Å [distorted icosahedron]", "Bi": "2 Ir at 2.72 Å (127° apart), 2 Bi at 3.04 and 3.25 Å and 1 Sn at 3.58 Å"}, "lowest_mixture_of_other_formulas": [{"formula": "IrBi3", "space_group": "Im-3", "share_of_atoms": 0.824, "formation_energy_eV_per_atom": -0.052, "structure_is_by_analogy": true}, {"formula": "IrSn2", "space_group": "Fm-3m", "share_of_atoms": 0.088, "formation_energy_eV_per_atom": -0.315, "structure_is_from": "the Materials Project"}, {"formula": "Bi", "share_of_atoms": 0.088}], "energy_above_that_mixture_meV_per_atom": 57}, "notes_on_the_results": {"notes": ["No lower state came from starting with parallel or opposed spins."], "on_the_method": {"known_error": "On compounds with a large volume per atom in our tests, it missed measured formation enthalpies by 0.06 eV per atom and volumes by 1.7% on average. Its competing phases and elements may have used any of our builds. Put on one zero, their energies agreed within 0.13 meV per atom in nine of ten, but about one magnetic run in fifty ended in another state."}}, "run_times": {"relaxation_and_ground_state": ["The learned potential PET-MAD, first guess at the structure, which DFT may not use (17 atoms): 10 s on 4 vCPUs (AMD EPYC).", "r²SCAN+rVV10 single point, 4 runs (17 atoms): from 18 s (5×5×5 k-mesh, light settings) to 21 s (128 k-points, light settings) on 4 vCPUs (Intel Xeon), summing to 79 s.", "r²SCAN+rVV10 single point, 4 runs (spin-polarised, light settings): from 11 s (17 atoms, 5×5×5 k-mesh) to 92 s (34 atoms, 64 k-points) on 16 vCPUs (Intel Xeon), summing to 2.5 min.", "r²SCAN+rVV10 relaxation, 2 runs (17 atoms): 19 s (5×5×5 k-mesh, 5 steps) and 25 s (6×6×6 k-mesh, 4 steps) on 16 vCPUs (Intel Xeon).", "r²SCAN+rVV10 single point with band energies (17 atoms, 5×5×5 k-mesh, bands at 35 k-points): 18 s on 16 vCPUs (Intel Xeon).", "r²SCAN+rVV10 single point with density of states (17 atoms, 4×4×4 k-mesh, 8×8×8 k-mesh for the density of states): 17 s on 16 vCPUs (Intel Xeon).", "r²SCAN+rVV10+SOC single point with density of states (17 atoms, 4×4×4 k-mesh, 8×8×8 k-mesh for the density of states): 52 s on 16 vCPUs (Intel Xeon).", "Together these used 81 vCPU-minutes."]}}